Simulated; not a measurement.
{"formula": "(H3O)AsF6", "space_group": "P-1", "property": "electric field gradients and quadrupole couplings", "method": {"name": "r²SCAN+rVV10", "program": "dft", "known_error": "In our tests on 74 crystals, 83 quadrupole couplings of various elements lay typically 10% from the measured ones, and within 25% four times in five, though small ones can be far off."}, "notes": ["The gradients are for atoms at rest. Vzz is the tensor's principal value of largest size. A coupling is the size of eQVzz/h, for the isotope's tabulated quadrupole moment Q (Stone, IAEA, INDC(NDS)-0833, 2021). A site's number counts its element's sites in the structure's order.", "Our tests had no ²H. Where water or a CH₃, NH₃ or NH₄ group turns, a measured coupling is an average, and can be far smaller.", "The remaining notes are on the crystal's structure and ground state.", "In a crystal of molecules, the gap in r²SCAN+rVV10 was typically 35 to 45% narrower than by G₀W₀ in our tests."], "caution": "The crystal's structure or ground state is in some doubt; see the notes after the results.", "values": {"sites": {"H1": {"Vzz_1e21_V_per_m2": 2.97, "asymmetry": 0.14, "isotope": "2H", "quadrupole_coupling_size_MHz": 0.205, "highest_NQR_line_MHz": 0.161}, "H2": {"Vzz_1e21_V_per_m2": 3.08, "asymmetry": 0.15, "isotope": "2H", "quadrupole_coupling_size_MHz": 0.213, "highest_NQR_line_MHz": 0.168}, "H3": {"Vzz_1e21_V_per_m2": 3.01, "asymmetry": 0.15, "isotope": "2H", "quadrupole_coupling_size_MHz": 0.208, "highest_NQR_line_MHz": 0.164}, "As": {"Vzz_1e21_V_per_m2": -0.44, "asymmetry": 0.36, "Vzz_axis": "at 86° to its shortest bond (to F)", "isotope": "75As", "quadrupole_coupling_size_MHz": 3.31, "highest_NQR_line_MHz": 1.69}, "O": {"Vzz_1e21_V_per_m2": -15.8, "asymmetry": 0.01, "isotope": "17O", "quadrupole_coupling_size_MHz": 9.77, "highest_NQR_line_MHz": 2.93}, "F1": {"Vzz_1e21_V_per_m2": 18.4, "asymmetry": 0.25}, "F2": {"Vzz_1e21_V_per_m2": 19.4, "asymmetry": 0.14}, "F3": {"Vzz_1e21_V_per_m2": 20.4, "asymmetry": 0.04}, "F4": {"Vzz_1e21_V_per_m2": 20.5, "asymmetry": 0.05}, "F5": {"Vzz_1e21_V_per_m2": 20.5, "asymmetry": 0.06}, "F6": {"Vzz_1e21_V_per_m2": 20.2, "asymmetry": 0.06}}}, "structure": {"cell": {"a": 4.703, "b": 6.322, "c": 7.305, "alpha": 88.12, "beta": 86.61, "gamma": 78.57}, "sites": [["H", "2i", 0.0688, 0.1345, 0.1751], ["H", "2i", 0.1206, 0.3673, 0.2396], ["H", "2i", 0.0823, 0.7657, 0.6303], ["As", "2i", 0.4786, 0.7608, 0.2575], ["O", "2i", 0.0179, 0.7322, 0.7578], ["F", "2i", 0.2446, 0.8984, 0.0941], ["F", "2i", 0.1823, 0.8217, 0.4191], ["F", "2i", 0.3051, 0.3704, 0.5746], ["F", "2i", 0.2439, 0.2997, 0.9075], ["F", "2i", 0.365, 0.5221, 0.2103], ["F", "2i", 0.4253, 0.9967, 0.6988]], "relaxed_in": "r²SCAN+rVV10", "starting_structure": "a calculated one from the Materials Project"}, "ground_state": {"method": "r²SCAN+rVV10", "program": "dft", "energy_above_hull_meV_per_atom": 0, "magnetic_order": "none"}, "notes_on_the_results": {"notes": ["By Löwdin's projections, As's p orbital along the axis of Vzz holds 0.56 electrons, and the two across it 0.56 each on average. These counts move charge from anions to cations, so they compare only between sites with like neighbours, and to about 0.03 electron. In our tests an imbalance of under 0.2 electron followed the gradient poorly.", "The remaining notes are on the crystal's structure and ground state.", "The crystal's relaxation moved far from the starting structure."]}, "run_times": {"this_property": ["r²SCAN+rVV10 single point with electric field gradients (22 atoms, 192 k-points): 9 s on 16 vCPUs (AMD EPYC).", "r²SCAN+rVV10 single point (22 atoms, 192 k-points): 19 s on 16 vCPUs (AMD EPYC).", "Together these used 7.5 vCPU-minutes."]}}